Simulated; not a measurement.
{"formula": "Li2PdAuCd4", "space_group": "P4/mmm", "property": "Mössbauer parameters", "of": {"nucleus": "197Au"}, "method": {"name": "r²SCAN", "program": "dft", "known_error": "Those of linear gold(I) were 11 to 38% too small, and those of square-planar gold(III) up to 1.9 mm/s off, most of all where the measured one is near zero."}, "notes": ["Spin–orbit coupling is left out, which can move the gradients at and beside Au. In our tests it moved some heavy elements' by next to nothing, and Bi's in Bi₂Se₃ by over half.", "The line was fitted to shifts from −1.47 to +2.45 mm/s, so one outside that range may be further off."], "caution": "Some of these results are doubtful; see the notes after them.", "values": {"sites": {"Au": {"isomer_shift_mm_per_s": null, "quadrupole_splitting_mm_per_s": -0.05}}}, "structure": {"cell": {"a": 4.54, "c": 6.821}, "sites": [["Li", "1a", 0, 0, 0], ["Li", "1d", 0.5, 0.5, 0.5], ["Pd", "1b", 0, 0, 0.5], ["Au", "1c", 0.5, 0.5, 0], ["Cd", "4i", 0, 0.5, 0.258]], "relaxed_in": "r²SCAN", "starting_structure": "a calculated one from the Alexandria database"}, "ground_state": {"method": "r²SCAN", "program": "dft", "energy_above_hull_meV_per_atom": 0, "magnetic_order": "none"}, "notes_on_the_results": {"notes": ["The parameters are for atoms at rest. Velocities are for the γ ray of 77.3 keV. The splitting has the sign of eQVzz, for the ground level's tabulated quadrupole moment Q of +547 mb (Stone, IAEA, INDC(NDS)-0833, 2021).", "At Au the isomer shift comes out as +3.30 mm/s.", "At Au, a coarser mesh of k-points changes the quadrupole splitting by 0.02 mm/s.", "So its gradient, in 10²¹ V/m², isn't given as a value: Vzz = −0.46 along c and η = 0.", "By Löwdin's projections in the DFT code, Au's d orbitals hold 9.81 electrons, and dxy + dx²−y² − (dxz + dyz)/2 − dz² is 0.00, with z along the axis of Vzz. These counts move charge from anions to cations, so they compare only between sites with like neighbours, and to about 0.03 electron. A positive imbalance makes Vzz more positive, but uneven p orbitals, which aren't counted, often outweigh it.", "The isomer shift is against a source in Pt, from the density at the nucleus by a straight line that is fitted to the measured shifts of 12 sites. It misses those by nearly a fifth of their range, so the shift isn't given as a value."]}, "run_times": {"this_property": ["r²SCAN single point with electric field gradients (8 atoms, 2,704 k-points): 28 s on 4 vCPUs (Intel Xeon).", "r²SCAN single point with electric field gradients on a coarser k-mesh as a check (8 atoms, 1,372 k-points): 19 s on 4 vCPUs (Intel Xeon).", "r²SCAN single point (8 atoms, 640 k-points): 15 s on 4 vCPUs (AMD EPYC).", "Together these used 4.1 vCPU-minutes."]}}